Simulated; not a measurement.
{"formula": "CrNi5", "space_group": "P-62m", "property": "magnetic ordering temperature, exchange couplings and magnons", "method": {"name": "r²SCAN linear response, with a classical Monte Carlo", "program": "The DFT code and UppASD 6.0.2"}, "notes": ["The spins are turned slightly, with all the electrons free to relax, and the energy is mapped on E = −Σ J e·e over pairs of unit vectors, so a positive J favours parallel spins.", "The model leaves out anisotropy, which can hold a collinear order against a small gain.", "The Curie–Weiss temperature is much rougher than an ordering temperature, and can have the wrong sign where couplings compete.", "A coupling's neighbours are the number of such pairs that an atom of its first site has, on average.", "An element's sites are numbered as they come in the structure.", "The remaining notes are on the crystal's structure and ground state.", "r²SCAN puts the magnetic metals Cr, Fe and Co too low in energy beside many of their compounds, so one that has been made can seem unstable, most of all where that element is among its competing phases.", "r²SCAN can give a metal moments that are too large, or that the real one lacks, and can choose the wrong order."], "caution": "Some of these results are doubtful; see the notes after them.", "structure": {"cell": {"a": 4.306, "c": 4.073}, "sites": [["Cr", "1a", 0, 0, 0], ["Ni", "2c", "1/3", "2/3", 0], ["Ni", "3g", 0.3444, 0, 0.5]], "relaxed_in": "r²SCAN", "starting_structure": "a calculated one from the Alexandria database"}, "values": {"curie_temperature_K": null, "mean_field_temperature_K": null, "curie_weiss_temperature_K": 149, "model_keeps_the_order": false, "magnon_bandwidth_meV": null, "mean_spins_with_what_they_induce_μB": {"Cr": 5.56}, "chief_couplings": [{"pair": "Cr–Cr", "distance_Å": 4.07, "neighbours": 2, "J_meV": 2.99}, {"pair": "Cr–Cr", "distance_Å": 4.31, "neighbours": 6, "J_meV": -7.97}, {"pair": "Cr–Cr", "distance_Å": 5.93, "neighbours": 12, "J_meV": 3.66}, {"pair": "Cr–Cr", "distance_Å": 7.46, "neighbours": 6, "J_meV": 1.29}, {"pair": "Cr–Cr", "distance_Å": 8.15, "neighbours": 2, "J_meV": 1.5}, {"pair": "Cr–Cr", "distance_Å": 8.61, "neighbours": 6, "J_meV": 1.13}, {"pair": "Cr–Cr", "distance_Å": 9.21, "neighbours": 12, "J_meV": 0.81}]}, "ground_state": {"method": "r²SCAN", "program": "dft", "energy_above_hull_meV_per_atom": 63, "magnetic_order": "ferromagnetic"}, "notes_on_the_results": {"notes": ["In this calculation it is a metal. The moments on Ni1 (0.39 μB) and Ni2 (0.81 μB) count as induced, and not as spins. Induced moments are by Hirshfeld's partitioning.", "All of one atom's couplings add up to: Cr +38.6 meV. The model fades them out between 12 and 24 Å, and each sum is of the faded ones, though the chief couplings are given whole. Couplings that aren't listed change these sums markedly.", "Cooled in UppASD, the model ends in a spiral with a period of about 5.2 Å, 4.4 meV per spin below this order. That gain is 18.6% of the cooled state's energy. In that state the Cr–Cr pairs at 4.31 Å that are parallel in this order have a mean cosine of −0.50, and the Cr–Cr pairs at 5.93 Å that are parallel in this order have a mean cosine of +0.48.", "In a classical Monte Carlo (UppASD) the cooled state orders at 121 K, against 183 K in mean field. Since that state isn't the collinear order that was calculated, neither of its temperatures is given as a value. Couplings from small turns may not hold so far from the calculated order, so they suggest only that turning some spins would lower it.", "The response is on a k-mesh of 1,728 points, with a smearing of 0.1 eV.", "A metal's distant couplings converge slowly. In our test on 142 metals of up to 16 atoms, by the force theorem, a k-mesh 1.5 times as fine, with the couplings faded out by 36 Å, changed the mean-field temperature by a median 1%. It changed those stiffnesses and magnon speeds that we would give as values by a median 3%, and one in ten by over 14%, and it reversed the order's stability against small turns in 9 of the metals.", "The remaining notes are on the crystal's structure and ground state.", "Another structure of this formula, one from Alexandria in space group Cmmm, lies 34 meV per atom below the crystal."]}, "run_times": {"this_property": ["r²SCAN single point (6 atoms, 7×7×7 k-mesh, spin-polarised, light settings): 7 s on 4 vCPUs (Intel Xeon).", "r²SCAN single point with exchange couplings (6 atoms, 12×12×12 k-mesh, spin-polarised): 11 min on 8 vCPUs (Intel Xeon).", "UppASD, classical Heisenberg Monte Carlo temperature scan with the model's ground state (1 spin and 443 couplings per cell, supercells of some thousands of spins): 20 min on 2 vCPUs (Intel Xeon).", "Together these used 2.1 vCPU-hours."]}}